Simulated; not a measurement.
{"formula": "SrCuVO4(OH)", "space_group": "P2_12_12_1", "property": "electric field gradients and quadrupole couplings", "method": {"name": "r²SCAN+U (U = 3 eV on Cu and 1 eV on V)", "program": "dft", "known_error": "In our tests on 74 crystals, none a known magnet or with a U, 83 quadrupole couplings lay typically 10% from the measured ones, but small ones can be far off, and in four salts with nearly degenerate d orbitals Fe's Mössbauer splittings were mostly 1.6 to 3 times too large."}, "notes": ["The gradients are for atoms at rest. Vzz is the tensor's principal value of largest size. A coupling is the size of eQVzz/h, for the isotope's tabulated quadrupole moment Q (Stone, IAEA, INDC(NDS)-0833, 2021). A site's number counts its element's sites in the structure's order.", "The gradients are those of the magnetic state, whose order, uneven filling of the orbitals or slight distortion can give a site a gradient or an asymmetry that the structure's symmetry forbids. Where it makes a site's atoms differ, the largest is given. An NQR line leaves out the hyperfine field of that order, which would split it.", "Our tests had no ²H. Where water or a CH₃, NH₃ or NH₄ group turns, a measured coupling is an average, and can be far smaller.", "The remaining notes are on the crystal's structure and ground state.", "In our tests on ten oxides and oxychlorides of divalent Cu, the gap in r²SCAN with a U missed measured ones by 0.4 eV on average, and was from 1.0 too narrow to 0.4 too wide.", "r²SCAN+U can choose the wrong magnetic order, or give one to a crystal that really has none."], "caution": "Some of these results are doubtful; see the notes after them.", "values": {"sites": {"Sr": {"Vzz_1e21_V_per_m2": 4.02, "asymmetry": 0.25, "isotope": "87Sr", "quadrupole_coupling_size_MHz": 29.7, "highest_NQR_line_MHz": 4.92}, "Cu": {"Vzz_1e21_V_per_m2": -15.4, "asymmetry": 0.51, "Vzz_axis": "at 88° to its shortest bond (to O)", "isotope": "63Cu", "quadrupole_coupling_size_MHz": 81.7, "highest_NQR_line_MHz": 42.6}, "V": {"Vzz_1e21_V_per_m2": 3.08, "asymmetry": 0.33, "isotope": "51V", "quadrupole_coupling_size_MHz": 3.87, "highest_NQR_line_MHz": 0.819}, "O1": {"Vzz_1e21_V_per_m2": 8.64, "asymmetry": 0.69, "isotope": "17O", "quadrupole_coupling_size_MHz": 5.35, "highest_NQR_line_MHz": 1.49}, "O2": {"Vzz_1e21_V_per_m2": -3.7, "asymmetry": 0.61, "isotope": "17O", "quadrupole_coupling_size_MHz": 2.29, "highest_NQR_line_MHz": 0.646}, "O3": {"Vzz_1e21_V_per_m2": 2.06, "asymmetry": 0.41, "isotope": "17O", "quadrupole_coupling_size_MHz": 1.27, "highest_NQR_line_MHz": 0.37}, "O4": {"Vzz_1e21_V_per_m2": 1.7, "asymmetry": 0.83, "isotope": "17O", "quadrupole_coupling_size_MHz": 1.05, "highest_NQR_line_MHz": 0.287}, "O5": {"Vzz_1e21_V_per_m2": -1.89, "asymmetry": 0.9, "isotope": "17O", "quadrupole_coupling_size_MHz": 1.17, "highest_NQR_line_MHz": 0.315}, "H": {"Vzz_1e21_V_per_m2": 3.38, "asymmetry": 0.04, "isotope": "2H", "quadrupole_coupling_size_MHz": 0.234, "highest_NQR_line_MHz": 0.178}}}, "structure": {"cell": {"a": 5.886, "b": 7.553, "c": 9.631}, "sites": [["Sr", "4a", 0.0231, 0.1347, 0.1735], ["Cu", "4a", 0.2499, 0.2536, 0.4996], ["V", "4a", 0.0109, 0.6105, 0.6696], ["O", "4a", 0.0026, 0.1085, 0.4391], ["O", "4a", 0.0041, 0.9283, 0.9468], ["O", "4a", 0.0573, 0.7879, 0.5654], ["O", "4a", 0.2351, 0.1343, 0.7398], ["O", "4a", 0.239, 0.6052, 0.7776], ["H", "4a", 0.0111, 0.9959, 0.4897]], "relaxed_in": "r²SCAN+U (U = 3 eV on Cu and 1 eV on V)", "starting_structure": "a calculated one from the Materials Project"}, "ground_state": {"method": "r²SCAN+U", "program": "dft", "energy_above_hull_meV_per_atom": 0, "magnetic_order": "antiferromagnetic"}, "notes_on_the_results": {"notes": ["By Löwdin's projections, Cu's d orbitals hold 9.24 electrons, and dxy + dx²−y² − (dxz + dyz)/2 − dz² is −0.63, with z along the axis of Vzz. These counts move charge from anions to cations, so they compare only between sites with like neighbours, and to about 0.03 electron. A positive imbalance makes Vzz more positive, but uneven p orbitals, which aren't counted, often outweigh it.", "Where the asymmetry is near 1, Vzz's sign and axis say little.", "The remaining notes are on the crystal's structure and ground state.", "The electrons with a U may settle in several states, and this is the lowest that a search found in this cell."]}, "run_times": {"this_property": ["r²SCAN+U single point with electric field gradients (72 atoms, 48 k-points, spin-polarised): 5.6 min on 16 vCPUs (AMD EPYC).", "r²SCAN+U single point (72 atoms, 48 k-points, spin-polarised): 6.7 min on 16 vCPUs (AMD EPYC).", "Together these used 3.3 vCPU-hours."]}}